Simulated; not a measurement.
{"material": "amorphous Sb₅₁Se₄₉", "family": "selector and phase-change alloys", "design": {"base": "Sb", "second": "Se", "second_percent": 49, "third": null, "third_percent": 0, "fourth": null, "fourth_percent": 0}, "nominal_atomic_percent": {"Sb": 51.0, "Se": 49.0}, "method": "One cell of this glass, which learned potentials quenched from the melt and DFT then relaxed. One cell's values scatter about the glass's. The melts were cooled under a load, which was chosen to bring six trial glasses near their measured densities. So fast a quench leaves more disorder than a real glass has, and the composition may really crystallise or unmix. VASP then calculated the cells in r²SCAN+rVV10 at one k-point, without spin. A cell counts as relaxed if no force is over 0.15 eV/Å. A learned potential proposes how the ions follow a strain or a field, and directions in which it slides are pinned. That can leave one cell's modulus a fifth too high. The moduli are Voigt's averages, an upper bound. Neighbours are counted within 0.4 Å of the sum of their covalent radii but not across four-membered rings, and their means are over the atoms. The mean bond length averages each kind of bond's median. The formation energy is from the elements' crystals and molecules, whose runs had their own cutoff and k-meshes, with no correction. The electrons' responses are plain r²SCAN's. The spectrum is of independent electrons on a finer mesh, with the empty bands raised by HSE06's shift. Tauc's line is fitted where α is 100,000 to 400,000 per cm. The index is at 1550 nm, from that spectrum alone. The index leaves out the defects' absorption, below the Tauc gap or under 0.25 eV in r²SCAN. A nearly gapless cell's index can be a fifth from the others'.", "check_against_measurements": {"summary": "Against measurements on chalcogenide films and glasses, this method's mean error, and its root-mean-square error in a change, were: density 3% low and 4% (32 cases, and 1 with no value); Young's modulus 14% low and 20% (32 cases); index 7% high and 11% (18 cases); dielectric constant κ 4% high and 24% (8 cases, and 2 with no value); Tauc gap 22% low and 29% (27 cases). Over amorphous materials of all sorts, they were 1% high and 2% for 50 bond lengths, and 1% high and 13% for 53 coordination numbers. Between like materials the Tauc gap did no better than predicting no change. There were too few cases to judge dielectric constant κ. No formation energy or thermal conductivity was compared.", "properties": {"density": {"bar": "met", "least_change_taken_as_resolved": "10%"}, "Young's modulus": {"bar": "missed, with an error in a change of 20%, against a bar of 13% and 44% for predicting no change", "least_change_taken_as_resolved": "22%"}, "refractive index": {"bar": "missed, with an error in a change of 11%, against a bar of 3.5% and 22% for predicting no change", "least_change_taken_as_resolved": "13%"}, "mean bond length": {"bar": "missed, with an error in a change of 2.7% among films, against a bar of 2% and 22% for predicting no change", "least_change_taken_as_resolved": "4%"}, "mean coordination number": {"bar": "missed, with an error in a change of 13% (15% among films), against a bar of 10% and 69% for predicting no change", "least_change_taken_as_resolved": "17%"}}, "failed": {"Tauc gap, between like materials": "an error in a change of 29%, against a bar of 9% and 24% for predicting no change"}}, "atoms_in_the_cell": {"Sb": 52, "Se": 50}, "density_g_per_cm3": 5.362, "youngs_modulus_gpa": 20.088, "mean_coordination": 2.588, "mean_bond_length_angstrom": 2.696, "formation_energy_ev_per_atom": -0.116, "refractive_index": 3.766, "tauc_gap_ev": 0.926, "bulk_modulus_gpa": 17.558, "shear_modulus_gpa": 7.671, "hse06_gap_between_levels_at_gamma_ev": 0.977, "failures": ["It gave no response to a field. The electrons didn't reach self-consistency."], "structure_from_the_learned_potential": {"cubic_cell_side_angstrom": 14.437, "positions_angstrom": {"Sb": [[3.113, 7.485, 3.781], [8.925, 12.658, 6.362], [8.07, 2.95, 6.594], [10.179, 4.906, 11.746], [11.914, 9.674, 0.859], [9.86, 8.78, 10.66], [11.442, 11.767, 13.349], [10.082, 5.078, 1.125], [0.464, 6.235, 6.532], [13.123, 14.042, 13.114], [11.938, 4.663, 3.382], [1.049, 11.915, 6.15], [1.173, 0.592, 3.87], [9.659, 13.057, 1.597], [3.474, 5.495, 1.254], [6.213, 9.958, 2.039], [8.735, 2.661, 1.935], [6.673, 14.334, 7.128], [7.172, 1.958, 13.976], [5.836, 13.579, 3.025], [2.569, 0.636, 1.125], [7.15, 6.969, 6.823], [3.182, 8.012, 14.283], [3.324, 0.074, 12.718], [11.697, 14.311, 4.655], [0.203, 0.33, 9.327], [12.706, 9.196, 5.242], [10.646, 5.518, 7.769], [8.827, 12.714, 12.436], [5.941, 8.136, 11.054], [14.06, 8.411, 8.49], [1.008, 3.333, 4.774], [6.246, 11.337, 9.792], [7.664, 0.696, 9.764], [2.26, 11.88, 13.417], [4.183, 1.58, 8.338], [11.052, 0.96, 0.431], [0.209, 4.934, 2.151], [13.364, 6.41, 14.277], [3.506, 7.503, 7.592], [12.692, 11.933, 2.56], [13.835, 3.74, 10.983], [9.078, 7.584, 3.289], [4.645, 12.297, 7.6], [2.453, 4.047, 13.422], [6.381, 5.935, 1.023], [1.456, 2.439, 7.76], [14.39, 9.255, 11.83], [8.716, 9.147, 5.748], [5.047, 2.236, 4.215], [10.139, 13.584, 10.007], [6.303, 4.312, 10.182]], "Se": [[14.431, 9.312, 0.062], [4.332, 10.227, 11.212], [9.488, 1.374, 12.736], [14.209, 14.201, 6.259], [10.501, 0.291, 6.93], [6.994, 4.2, 3.147], [3.429, 0.199, 5.076], [5.765, 8.206, 13.863], [11.826, 4.093, 13.732], [4.626, 2.22, 1.61], [0.464, 11.075, 3.718], [12.897, 4.635, 6.514], [0.322, 13.096, 0.479], [9.611, 3.115, 8.646], [4.449, 2.53, 10.718], [6.074, 7.718, 3.394], [9.691, 7.236, 12.767], [8.261, 6.611, 9.158], [0.865, 6.029, 12.605], [11.761, 7.624, 3.223], [9.193, 5.198, 5.571], [12.259, 5.798, 10.391], [7.182, 13.123, 0.782], [12.539, 1.946, 3.282], [5.83, 4.004, 7.504], [2.045, 8.763, 9.317], [5.66, 8.832, 8.185], [13.58, 10.888, 7.614], [3.769, 12.732, 1.726], [12.561, 1.904, 9.651], [0.42, 7.15, 3.986], [4.365, 6.093, 10.607], [8.813, 9.547, 1.605], [6.97, 4.42, 13.155], [1.158, 1.153, 11.737], [0.6, 2.851, 0.336], [2.98, 9.419, 2.052], [3.142, 13.705, 9.199], [6.237, 13.499, 11.289], [11.091, 11.092, 4.489], [9.118, 14.328, 3.783], [6.279, 11.365, 4.293], [3.451, 4.17, 4.933], [8.314, 10.127, 12.25], [9.46, 11.485, 8.684], [12.062, 10.387, 11.211], [3.011, 9.26, 5.711], [0.76, 11.672, 11.312], [1.261, 4.519, 9.288], [10.879, 8.394, 7.017]]}}, "structure_relaxed_by_dft": {"cubic_cell_side_angstrom": 14.711, "positions_angstrom": {"Sb": [[2.994, 7.5, 4.209], [9.069, 12.91, 6.447], [8.102, 3.133, 6.816], [10.296, 5.117, 11.783], [12.192, 9.689, 1.132], [9.988, 8.923, 10.693], [11.54, 11.852, 13.637], [10.303, 5.197, 1.035], [0.48, 4.867, 6.303], [13.124, 14.209, 13.292], [12.329, 4.651, 3.072], [1.023, 12.238, 6.245], [1.082, 0.607, 4.059], [9.97, 13.37, 1.587], [3.597, 5.688, 1.375], [6.358, 10.069, 2.272], [8.966, 2.793, 1.992], [6.743, 14.518, 7.283], [7.39, 2.015, 14.323], [6.013, 13.754, 2.923], [2.695, 0.459, 1.117], [7.39, 7.13, 7.065], [3.266, 8.271, 0.112], [3.254, 14.551, 12.989], [11.906, 0.047, 4.698], [0.206, 0.414, 9.833], [12.981, 9.426, 5.399], [11.028, 5.307, 7.781], [8.985, 12.896, 12.592], [6.056, 8.282, 11.452], [14.586, 9.015, 8.707], [1.402, 3.473, 3.937], [6.396, 11.536, 9.929], [7.787, 0.607, 9.883], [1.9, 12.042, 13.728], [4.19, 1.66, 8.616], [11.232, 1.055, 0.293], [0.055, 5.456, 1.635], [13.744, 6.965, 14.063], [3.493, 7.855, 7.906], [12.854, 12.118, 2.721], [14.083, 3.937, 11.402], [9.171, 7.799, 3.479], [4.692, 12.542, 7.833], [2.567, 4.393, 13.686], [6.517, 5.993, 1.022], [1.418, 2.498, 8.205], [14.324, 9.594, 11.55], [9.02, 9.281, 5.983], [5.162, 2.087, 4.162], [10.277, 13.804, 10.143], [6.331, 4.451, 10.483]], "Se": [[14.661, 9.228, 0.462], [4.603, 10.466, 11.534], [9.549, 1.294, 12.92], [14.533, 14.569, 6.351], [10.668, 0.277, 6.976], [7.021, 4.187, 3.072], [3.457, 0.142, 4.986], [5.83, 8.401, 14.218], [11.744, 4.226, 13.793], [4.667, 2.132, 1.574], [0.45, 11.366, 3.817], [12.839, 3.821, 6.419], [0.042, 13.334, 0.453], [9.729, 3.184, 8.826], [4.597, 2.557, 11.032], [6.35, 7.874, 3.629], [9.939, 7.453, 12.852], [8.569, 6.729, 9.347], [1.186, 6.439, 12.683], [12.026, 8.031, 3.312], [9.288, 5.221, 5.703], [12.475, 5.842, 10.443], [7.492, 13.262, 0.752], [12.823, 2.043, 2.876], [5.886, 4.193, 7.822], [2.293, 9.477, 9.532], [5.811, 8.895, 8.484], [13.849, 11.382, 7.847], [4.031, 12.902, 1.467], [12.854, 1.974, 10.189], [0.404, 7.067, 4.612], [4.433, 6.243, 10.99], [8.963, 9.843, 1.904], [7.133, 4.5, 13.501], [1.125, 1.16, 12.2], [0.534, 3.304, 0.184], [3.14, 9.454, 2.479], [3.215, 14.018, 9.4], [6.325, 13.743, 11.38], [11.359, 11.401, 4.764], [9.4, 14.606, 3.777], [6.346, 11.668, 4.395], [3.672, 4.014, 5.088], [8.424, 10.319, 12.262], [9.688, 11.72, 8.727], [12.056, 10.878, 11.265], [3.22, 9.485, 5.9], [0.745, 11.939, 11.428], [1.39, 4.47, 9.851], [11.213, 8.401, 7.096]]}}, "run_times": ["melt and quench on a learned NEP in LAMMPS, and an anneal on PET-MAD-S 1.6, 6 runs (98 to 102 atoms): 981 to 1,032 s each on 4 vCPUs (AMD EPYC).", "r²SCAN+rVV10 relaxation in VASP, 6 runs (98 to 102 atoms): 551 to 1,735 s each on 16 vCPUs (AMD EPYC).", "r²SCAN response to a field in VASP, 3 runs (98 to 102 atoms): 1,945 to 3,899 s each on 16 vCPUs (AMD EPYC).", "r²SCAN+rVV10 force constants in VASP, 3 runs (98 to 102 atoms): 351 to 655 s each on 16 vCPUs (AMD EPYC, Intel Xeon).", "r²SCAN+rVV10 elastic constants in VASP, 6 runs (98 to 102 atoms): 461 to 1,263 s each on 16 vCPUs (AMD EPYC, Intel Xeon).", "HSE06 levels in VASP, 4 runs (98 to 102 atoms): 145 to 247 s each on 16 vCPUs (AMD EPYC, Intel Xeon).", "r²SCAN optical spectrum in VASP, 4 runs (98 to 102 atoms): 449 to 652 s each on 16 vCPUs (AMD EPYC).", "r²SCAN response to a field in VASP, with no result: 4,957 s on 16 vCPUs (AMD EPYC)."]}